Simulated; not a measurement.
{"formula": "CdAlSbTe", "space_group": "R3m", "property": "point defect", "of": {"defect": "interstitial H"}, "method": {"name": "HSE06 supercell at one k-point, with the atoms held where r²SCAN+rVV10 left them after a search in PBEsol, and corrected for its size", "program": "VASP 6.6.1, with our DFT code for the band gap and the permittivities, and pydefect 0.10.1 for the correction", "known_error": "Hydrogen's levels were 0.09 eV from measured ones on average in eight semiconductors."}, "notes": ["Charges from +1 to −1 were calculated, in a supercell of 48 atoms whose images lie 11.8 Å apart. There, at one mean-value k-point, away from Γ, VASP relaxed eleven defect structures with PBEsol, and then, with r²SCAN+rVV10, the best at each charge that the defect held. A relaxation stops, often at its first step in the second functional, once it is predicted to gain under 4 meV more in the first or 8 meV in the second, and that gain is counted. One that runs out of steps may have up to 50 meV left. The size correction (after Kumagai and Oba) uses a static permittivity of 11.0 to 11.6 by axis.", "Only its likeliest places were calculated, so a lower one may have been missed. Only the nearest neighbours are listed, so longer bonds may be left out.", "The remaining notes are on the crystal's structure and ground state.", "The gap in r²SCAN+rVV10 is typically 20 to 30% too narrow, by our tests.", "With spin–orbit coupling a gap in r²SCAN+rVV10 is usually too narrow, so it needn't be nearer the real one than the gap without."], "values": {"host_band_gap_eV": 1.78, "stable_charges": [1, -1], "transition_levels": [{"charges": "+1/-1", "above_valence_band_eV": 1.02, "below_conduction_band_eV": 0.76}]}, "structure": {"cell": {"a": 4.44, "c": 22.177}, "sites": [["Cd", "3a", 0, 0, 0], ["Al", "3a", 0, 0, 0.4946], ["Sb", "3a", 0, 0, 0.1249], ["Te", "3a", 0, 0, 0.614]], "relaxed_in": "r²SCAN+rVV10", "starting_structure": "a calculated one from the Materials Project"}, "ground_state": {"method": "r²SCAN+rVV10", "program": "our DFT code", "energy_above_hull_meV_per_atom": 15, "magnetic_order": "none"}, "notes_on_the_results": {"notes": ["VASP then ran HSE06 on four of the defect's structures and on the perfect cell, with the atoms held. Those are the states that were stable in r²SCAN or might become so, and the hybrid hasn't tested any other charge. The valence-band top is the perfect cell's highest level, moved by r²SCAN's step from its k-point to the true top, and the gap of 1.8 eV is HSE06's by our DFT code. These values leave out spin–orbit coupling, which narrows the ground state's gap by 0.23 eV.", "As the Fermi level rises through the gap, the defect's charge goes from +1 to −1. (+1/−1) lies 1.02 eV above the valence-band top and 0.76 eV below the conduction-band bottom. It takes more than one electron at once (negative U), and there the charge 0 lies 0.75 eV higher by a hydrogen-like estimate.", "Counting from the valence-band top, the study from r²SCAN+rVV10's energies, in the same gap, has (+1/−1) at 0.87 eV.", "At a charge of +1, it has 1 Sb at 1.75 Å and 1 Cd at 2.04 Å, and one Cd atom has moved 0.7 Å away from it. At a charge of −1, it has 2 Al at 1.80 Å."]}, "run_times": {"this_property": ["Our DFT code, r²SCAN single point, 2 runs (4 atoms): 2 s (75 k-points) and 7 s (338 k-points) on 4 vCPUs.", "Our DFT code, r²SCAN single point with band energies, 3 runs (4 atoms): from 3 s (75 k-points, bands at 3 k-points) to 14 s (196 k-points, bands at 4 k-points) on 4 vCPUs (AMD EPYC), summing to 23 s.", "Our DFT code, HSE06 single point with band energies (4 atoms, 75 k-points, bands at 1 k-point): 25 s on 16 vCPUs (AMD EPYC).", "Our DFT code, r²SCAN DFPT Γ-point phonons, permittivity and Born charges with their ground state (4 atoms, 108 k-points, 432-point k-mesh for the density and further k-points of its own for the field's response): 3.5 min on 4 vCPUs (Intel Xeon).", "pydefect, finite-size charge corrections, 16 runs: 2 to 3 s each on 4 vCPUs, summing to 34 s.", "Its runs, timed or not, include those on the perfect crystal, and the semilocal search for the defect's structures."]}}